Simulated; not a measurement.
{"formula": "Ca2CrO4", "space_group": "Pna2_1", "property": "refractive index and optical absorption", "method": {"name": "r²SCAN+U by independent particles, moved to HSE06's gap, without excitons, local fields, phonons or spin–orbit coupling", "program": "dft", "known_error": "We have no test on magnets, and in our tests on 54 other crystals with direct gaps over 1.2 eV, it missed the refractive index measured below the gap by 3% on average."}, "notes": ["In a magnet one shift for all transitions is crude, and those within an ion's own shell, which colour many such crystals, are missing.", "The onsets share the error of HSE06's gap. In our tests on 44 magnetic insulators of 3d metals, HSE06 missed the measured gap, mostly an edge of absorption, by 0.7 eV on average, and was usually too wide.", "Coordinates of k are in the reciprocal axes of the conventional cell.", "The remaining notes are on the crystal's structure and ground state.", "In our tests on oxides, the gap in r²SCAN with a U missed measured ones by 0.5 eV on average, and was about as often too wide as too narrow.", "r²SCAN+U can choose the wrong magnetic order, or give one to a crystal that really has none."], "caution": "The crystal's structure or ground state is in some doubt; see the notes after the results.", "values": {"refractive_index_at_long_wavelengths": 1.95, "electronic_permittivity": 3.8, "refractive_index_at_589_nm": 2.0, "refractive_index_at_589_nm_by_polarisation": {"along a": 1.99, "along b": 1.99, "along c": 2.01}, "birefringence_at_long_wavelengths": 0.015, "birefringence_at_589_nm": 0.017, "abbe_number": 28, "onset_of_direct_absorption_at_1_per_μm_eV": 3.71, "onset_above_band_gap_eV": 0.24, "onset_of_direct_absorption_at_10_per_μm_eV": 4.07, "direct_absorption_at_589_nm_per_μm": 0, "efficiency_of_an_ideal_solar_cell_0.5_μm_thick_by_direct_absorption_percent": 0.5}, "structure": {"cell": {"a": 13.413, "b": 5.565, "c": 9.572}, "sites": [["Ca", "4a", 0.0481, 0.2228, 0], ["Ca", "4a", 0.1201, 0.1827, 0.3551], ["Ca", "4a", 0.1288, 0.7267, 0.7774], ["Ca", "4a", 0.2031, 0.6769, 0.1274], ["Cr", "4a", 0.0294, 0.2772, 0.6449], ["Cr", "4a", 0.2264, 0.6758, 0.4899], ["O", "4a", 0.0169, 0.0613, 0.7749], ["O", "4a", 0.0272, 0.457, 0.2128], ["O", "4a", 0.0474, 0.7832, 1.0001], ["O", "4a", 0.1217, 0.8568, 0.5307], ["O", "4a", 0.1474, 0.3736, 0.5796], ["O", "4a", 0.1911, 0.115, 0.1317], ["O", "4a", 0.1988, 0.4394, 0.9256], ["O", "4a", 0.2409, 0.4922, 0.3386]], "relaxed_in": "r²SCAN+U (U = 1 eV on Cr)", "starting_structure": "a calculated one from the Materials Project"}, "ground_state": {"method": "r²SCAN+U", "program": "dft", "energy_above_hull_meV_per_atom": 28, "magnetic_order": "ferrimagnetic", "kind_of_order_is_decided_in_this_method": false}, "notes_on_the_results": {"notes": ["Every transition is moved up by 1.62 eV, which makes the least direct gap 3.71 eV, as in HSE06. The band gap in HSE06 is 3.47 eV, and without a phonon or the flip of a spin nothing is absorbed between the two.", "The transition across r²SCAN+U's least direct gap, at the zone-boundary point k = (0, 0.5, 0.5), is weak: its Kane energy 2|p|²/m is 0.03 eV, as a mean over polarisations (0.00 along a, 0.02 along b and 0.05 along c). Several states lie at each end, and the Kane energy is summed over those at one end. The first transition at that point whose mean Kane energy is 1 eV or more lies 2.43 eV higher.", "Some polarisation reaches 1 per μm at 3.71 eV, and at 3.86 eV all of them do, a spread of 0.16 eV. By axis, it is first reached at 3.86 eV along a, 3.71 eV along b and 3.71 eV along c.", "Up to 11 eV, the mean ε₂, smoothed by 0.1 eV, has peaks of 0.80 at 4.1 eV, 4.5 at 8.4 eV and 4.6 at 9.3 eV.", "The remaining notes are on the crystal's structure and ground state.", "The magnetic order is undecided, since the lowest states are too close to rank with confidence."]}, "run_times": {"this_property": ["HSE06 single point with band energies (56 atoms, 8 k-points, bands at 5 k-points, spin-polarised): 2.4 min on 32 vCPUs (AMD EPYC).", "r²SCAN+U single point with independent-particle optics (56 atoms, 60 k-points, 30-point k-mesh for the optics, 509 bands, k·p interpolation between the k-points, spin-polarised): 6.0 min on 16 vCPUs (Intel Xeon).", "r²SCAN+U single point with independent-particle optics (56 atoms, 60 k-points, 1 k-point for the optics, 197 empty bands, spin-polarised): 10 min on 16 vCPUs (Intel Xeon).", "Together these used 5.6 vCPU-hours."]}}